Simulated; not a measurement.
{"formula": "LaCuO3", "space_group": "Ama2", "property": "effective masses", "method": {"name": "r²SCAN without spin–orbit coupling or phonons, as the bare bands' conductivity masses, averaged over each edge's carriers at 300 K", "program": "The DFT code and BoltzTraP2 26.3.1"}, "notes": ["A carrier's mass is the harmonic mean over directions.", "The distance to the next band is the least at one k-point, among the states within 0.1 eV of the edge.", "Coordinates of k are in the reciprocal axes of the conventional cell.", "The remaining notes are on the crystal's structure and ground state.", "In our tests on oxides and fluorides of Cu or Ag that is beyond divalent, the gap in r²SCAN was typically 45 to 65% narrower than HSE06's, which may itself be too wide."], "caution": "Some of these results are doubtful; see the notes after them.", "structure": {"cell": {"a": 5.423, "b": 12.742, "c": 4.024}, "sites": [["La", "4b", 0.25, 0.1642, 0], ["Cu", "4b", 0.25, 0.4239, 0.1439], ["O", "4a", 0, 0, 0.8568], ["O", "8c", 0.0178, 0.3345, 0.9909]], "relaxed_in": "r²SCAN", "starting_structure": "a calculated one from the Alexandria database"}, "values": {"electron_mass_mₑ": 2.9, "electron_masses_by_direction_mₑ": {"along a": 1.3, "along c": 5.4, "along b": 13}, "electron_density_of_states_mass_mₑ": 6.3, "effective_density_of_conduction_states_at_300_K_per_cm3": 3.9e+20, "conduction_bottom_at": "near k = (0.36, 0, 0)", "distance_to_the_next_conduction_band_eV": 0.0, "hole_mass_mₑ": 5.9, "hole_masses_by_direction_mₑ": {"along a": 3.7, "along b": 6.6, "along c": 11}, "hole_density_of_states_mass_mₑ": 8.1, "effective_density_of_valence_states_at_300_K_per_cm3": 5.8e+20, "valence_top_at": "near k = (0.1, 1, 0)", "distance_to_the_next_valence_band_eV": 0.0}, "ground_state": {"method": "r²SCAN", "program": "dft", "energy_above_hull_meV_per_atom": 23, "magnetic_order": "none"}, "notes_on_the_results": {"notes": ["HSE06 puts the valence top at zone-boundary point k = (0, 1, 0), so the holes' masses may differ from these.", "The gap of these bands, 1.25 eV, is well under HSE06's with spin–orbit coupling, 2.41, but HSE06 can overstate the gaps of such compounds, so either may be the nearer.", "The remaining notes are on the crystal's structure and ground state.", "The crystal lies 23 meV per atom above another structure of this formula, a measured one (COD 1551940) in space group R-3c."], "on_the_method": {"known_error": "We have no test on bands as narrow as its holes', whose masses depend strongly on the functional, and whose real carriers often hop as small polarons."}}, "run_times": {"this_property": ["r²SCAN single point with band energies, 2 runs (10 atoms, 72 k-points): 11 s (bands at 2 k-points) and 20 s (bands at 80 k-points) on 4 vCPUs (AMD EPYC).", "r²SCAN single point with band energies, 4 runs (10 atoms, 72 k-points): from 10 s (bands at 279 k-points) to 23 s (bands at 320 k-points) on 16 vCPUs (AMD EPYC), summing to 59 s.", "BoltzTraP2, band interpolation and Boltzmann transport (10 atoms, 6 bands, 575 irreducible k-points): 12 s on 4 vCPUs (Intel Xeon).", "Together these used 19 vCPU-minutes."]}}